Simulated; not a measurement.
{"formula": "Cu2RhF6", "space_group": "Pnnm", "property": "orbital make-up of the electronic states", "method": {"name": "r²SCAN+U (U = 3 eV on Cu), with Löwdin's projections of the states", "program": "our DFT code", "known_error": "In our tests on eleven compounds of Cr to Ni, VASP's U, which acts on other orbitals than our DFT code's, gave the d states 1 to 9 points more of the valence edge, in one made the lowest empty state another band's, and moved the d states' centre up by up to 0.4 eV and the anion's p down by up to 0.6 in the five where those were compared, while another choice of orbitals often changes a share by 10 to 60% of itself."}, "notes": ["Our DFT code projects the states on free atoms' orbitals, made orthogonal by Löwdin's method, and our own script averages over energy, so counts and shares are approximate.", "A shell's centre is the mean energy of the middle 80% of its filled states, over all its element's atoms, and its marks are the means around their 10% and 90% points. Its count includes its share of the bonds, so a formally empty shell has one too.", "What a shell has below the lowest energy that is counted, as in the 2s bands of N, O and F, is left out, so its count can be short.", "Energies are from the Fermi level, and states are counted down to −12 eV. A shell may have gaps between its marks, so its centre is a mean and needn't be a level. Weight in a distant band can pull a mark far out, and the centre too.", "The U lowers the filled states of the shell that it acts on and raises the empty ones, so these figures depend on its size.", "Densities of states are of both spins, and are converged to about 5%, except beside narrow peaks and in dips. Those at the Fermi level are averaged over about 0.1 eV, so beside a steep edge they take in its tail.", "The rest of the states lies in shells that aren't named, such as most elements' outer s, or in no orbital, as between the atoms. Most metals' empty p shells aren't projected on, so their neighbours' counts and shares take in part of that weight.", "The remaining notes are on the crystal's structure and ground state.", "r²SCAN+U can choose the wrong magnetic order, or give one to a crystal that really has none."], "caution": "The crystal's structure or ground state is in some doubt; see the notes after the results.", "values": {"filled_shells": {"Cu 3d": {"electrons_per_atom": 9.5, "centre_eV": -2.95, "lower_mark_eV": -5.4, "upper_mark_eV": -1.7}, "Rh 4d": {"electrons_per_atom": 7.1, "centre_eV": -3.13, "lower_mark_eV": -7.7, "upper_mark_eV": -1.4}, "F 2p": {"electrons_per_atom": 5.6, "centre_eV": -6.1, "lower_mark_eV": -7.7, "upper_mark_eV": -3.6}}, "states_at_the_fermi_level_per_eV_per_atom": 0.38, "mean_states_per_eV_per_atom_in_ranges_from_the_fermi_level": {"−1.5 to 0 eV": 0.25, "−0.3 to 0 eV": 0.37, "0 to 0.3 eV": 0.37, "0 to 1.5 eV": 0.37}, "shares_at_the_fermi_level_percent": {"Cu 3d": 78, "F 2p": 12, "Rh 4d": 7, "the rest": 3}, "states_at_the_fermi_level_per_eV_per_atom_of_its_element": {"Cu 3d": 1.35, "Rh 4d": 0.24, "F 2p": 0.07}}, "structure": {"cell": {"a": 4.699, "b": 5.628, "c": 8.721}, "sites": [["Cu", "4e", 0, 0, 0.1855], ["Rh", "2c", 0, 0.5, 0], ["F", "4g", 0.1788, 0.1777, 0], ["F", "8h", 0.2427, 0.6457, 0.1619]], "relaxed_in": "r²SCAN+U (U = 3 eV on Cu)", "starting_structure": "a calculated one from the Alexandria database"}, "ground_state": {"method": "r²SCAN+U", "program": "our DFT code", "energy_above_hull_meV_per_atom": 106, "magnetic_order": "ferromagnetic", "kind_of_order_is_decided_in_this_method": false}, "notes_on_the_results": {"notes": ["Within 1.5 eV of the Fermi level the density of states, per eV and atom and averaged over about 0.1 eV, is highest (1.62) at −1.45 eV. It stays above half of that from −2.12 to −1.38 eV, which reaches beyond those 1.5 eV. Unaveraged, it is under 0.002, as in a gap or a very light band, from about −1.31 to −0.21 eV.", "The remaining notes are on the crystal's structure and ground state.", "The magnetic order is undecided, since the lowest states are too close to rank with confidence.", "The electrons with a U may settle in several states, and this is the lowest that a search found in this cell.", "The crystal comes out as a metal with its U, which suits insulators: a U favours moments, and an order of charges or orbitals that would open a gap can be missed."]}, "run_times": {"this_property": ["Our DFT code, r²SCAN+U single point with density of states (18 atoms, 224 k-points, 1,344-point k-mesh for the density of states, spin-polarised): 91 s on 16 vCPUs (AMD EPYC)."]}}